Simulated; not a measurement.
{"step": "MoO(NH2)Cl2* → MoO(NH)Cl2* + H*", "face": "β-Mo₂N(001)", "about": "Part of a network of reactions for the thermal atomic layer deposition of Mo2N on itself. The slab was cut from the crystal at rev-vdW-DF2's lattice (a = 4.244, c = 7.987 Å), and is 10.3 Å thick, with its lowest 67% of atoms held and Mo and N outermost. In rev-vdW-DF2 it had the lowest surface energy of 12 endings with the film's own formula, of 8 low-index faces that aren't polar, each in its smallest cell. In rev-vdW-DF2's tests of this slab with Cl, CO and an adatom, a finer k-mesh than the energies' moved an energy of adsorption by up to 0.03 eV (1.3%), a wider cell (where the site was the same) by 0.01 eV (0.4%), and more held layers by 0.01 eV (0.6%), where the percentages are of those energies' mean size. In rev-vdW-DF2 3.5% of the bulk crystal's phonon modes are imaginary, down to 125i cm⁻¹, so it may distort, though this slab didn't. By that functional's static energies this ending would take up more N wherever the film is stable, so a lone fragment here binds to a face that would probably be partly covered. Vibrations are taken on a rigid slab, so by the reduced mass the stretch of a bond to one of its N, other than H's, can be a quarter or more too low. The film is taken to be this form of the crystal, though it may grow in another, or be amorphous.", "method": "Plane-wave PAW DFT in our DFT code. rev-vdW-DF2 made the structures and vibrations, from starts that learned potentials proposed, and r²SCAN+rVV10, optB88-vdW and RPBE are single points on those structures. optB88-vdW is close kin to rev-vdW-DF2, so their agreement shows little, and RPBE has no dispersion, so it binds large fragments too weakly. A star marks what is adsorbed. Each fragment is alone in its cell on a clean face, where a film that grows is crowded and rough. Energies are electronic, with no zero-point energy unless they say so. The slab is Mo72N36, with its lowest 72 atoms held, in a cell of 1.08 nm² by 25 Å, with a dipole correction. Its k-mesh is 2×2 shifted for structures and 3×3 shifted for energies, which are extrapolated from a Gaussian smearing of 0.2 eV. Each energy had a search for lower electronic states. rev-vdW-DF2's also tested for a magnet, and the other methods have spin only where it found one. Wavenumbers are with the slab held still, so by the reduced mass the stretch of a bond to one of its atoms is too low, by up to about half where that atom is much the lighter. Reactants and products are each at their lowest found, and apart, from runs that aren't among those timed here. Atoms count as bonded within 1.22 times the sum of their covalent radii plus 0.1 Å, and hollows of different stacking aren't told apart.", "search": "The learned potential PET-MAD began 18 scans and 40 guesses with the bonds half made, and refined the lowest, which it also tried at 24 other places. Another learned potential climbed from 32 copies of the lowest tops. DFT tried 2 of the lowest paths, and a lower one may exist. Moves between sites and conformers are taken to be faster than the step. One calculator jumped between all these structures, which is the likely cause of any warning on its trajectory's energy.", "known_errors": ["Against 15 barriers of small molecules on Ru, Rh, Ir and NiAl, derived from measurements (three are those of functionals that match molecular beams, one of them RPBE), the mean absolute error was 0.41 eV (46% of the mean size) in rev-vdW-DF2, 0.50 (55%) in r²SCAN+rVV10, 0.35 (39%) in optB88-vdW and 0.16 (18%) in RPBE. On average rev-vdW-DF2 put the 7 from the gas 0.56 eV (77%) too low, the 5 splittings on the surface 0.29 eV (31%) too low and the 3 recombinations 0.28 eV (22%) too high. In rev-vdW-DF2, 29 differences between them of over 0.2 eV (0.87 on average) were 58% off, and 86% had the right sign. So rev-vdW-DF2 missed our pass mark (0.2 eV and 25%, with differences under 50% off and 85% right in sign). RPBE met it. Trends between faces are barely tested. No measured case had a halogen, a precursor or a large ligand, or was on Mo or a silicide.", "In all 26 whole reactions that were checked against tabulated enthalpies (of metal halides, carbonyls and RuO₄), all four methods put the way from the gaseous precursor to the film too far uphill, by a mean 1.6 to 1.9 eV a molecule (47% to 57% of the mean size). Their spread doesn't show this error, and how it's shared among the steps is unknown.", "A random 162 steps were searched again on PET-MAD alone, about three times as hard and from another seed. In rev-vdW-DF2 its top was over 0.1 eV lower (about 14% of a typical barrier) in 24, and that much higher in 11. Only 10 of the lower ones were converged saddles that lead to the products, and those were at most 0.5 eV lower.", "As a test of the program alone, VASP made r²SCAN+rVV10 single points on the same structures for 1099 steps of smaller fragments without spin. Its barriers differed from our DFT code's by a mean 0.004 eV (0.6% of their mean size), and by at most 0.03."], "outcome": "The top is a saddle that was converged on DFT's forces, with a negative curvature along its mode. DFT relaxations from its two sides gave the structures before and after it. Those could stop at 0.05 eV/Å, so either may be a shelf and no true minimum.", "top_above_the_reactants_eV": {"rev-vdW-DF2": 1.38, "r²SCAN+rVV10": 1.46, "optB88-vdW": 1.42, "RPBE": 1.44, "range": "0.08 eV, 6% of their mean size (0.08 eV without RPBE)"}, "reaction_energy_eV": {"rev-vdW-DF2": 0.15, "r²SCAN+rVV10": 0.18, "optB88-vdW": 0.2, "RPBE": 0.22, "range": "0.07 eV, 37% of their mean size (0.05 eV without RPBE)", "signs": "agree"}, "rates": {"about": "By transition-state theory, at kT/h over the highest in free energy of the top and the two sides, with no tunnelling, diffusion or count of equivalent paths. Where two fragments meet, a constant is per site, and is to be multiplied by both coverages. The adsorbate's atoms vibrate harmonically on a rigid slab, with imaginary modes and those under 50 cm⁻¹ raised to that, which understates the entropy of what is loosely bound.", "°C": [200, 300, 400], "forward": {"rev-vdW-DF2_zero_point_change_to_the_top_eV": -0.22, "rev-vdW-DF2_prefactor_over_the_top_at_300_°C_per_s": "9.4e+12", "log10_rate_constant_per_s": {"rev-vdW-DF2": [0.5, 2.7, 4.3], "r²SCAN+rVV10": [-0.4, 2.0, 3.7], "optB88-vdW": [0.0, 2.4, 4.0], "RPBE": [-0.1, 2.3, 3.9], "range": [0.9, 0.7, 0.6], "range_without_RPBE": [0.9, 0.7, 0.6]}}, "backward": {"rev-vdW-DF2_zero_point_change_to_the_top_eV": 0.01, "rev-vdW-DF2_prefactor_over_the_top_at_300_°C_per_s": "7.1e+12", "log10_rate_constant_per_s": {"rev-vdW-DF2": [-0.4, 1.9, 3.6], "r²SCAN+rVV10": [-0.9, 1.5, 3.2], "optB88-vdW": [-0.3, 2.0, 3.6], "RPBE": [-0.2, 2.1, 3.7], "range": [0.7, 0.6, 0.5], "range_without_RPBE": [0.6, 0.5, 0.4]}}}, "in_rev-vdW-DF2": {"apart": {"MoO(NH2)Cl2*": "Mo to 4 Mo; Cl to 1 Mo (×2); N to 1 Mo; O to 1 Mo", "MoO(NH)Cl2*": "Mo to 4 Mo; Cl to 1 Mo (×2); N to 1 Mo; O to 1 Mo", "H*": "H to 4 Mo"}, "along_the_path": {"before": {"eV_against_the_top_on_the_structures_mesh": -1.26, "parting_N4–H5_Å": 1.03, "bonded": "Mo to 4 Mo; Cl to 1 Mo (×2); N to 1 Mo; O to 1 Mo"}, "top": {"eV_against_the_top_on_the_structures_mesh": 0.0, "parting_N4–H5_Å": 1.43, "bonded": "Mo to 4 Mo; Cl to 1 Mo (×2); N to 1 Mo; H to 1 Mo; O to 1 Mo"}, "after": {"eV_against_the_top_on_the_structures_mesh": -1.17, "parting_N4–H5_Å": 2.82, "bonded": "Mo to 4 Mo; Cl to 1 Mo (×2); N to 1 Mo; H to 4 Mo; O to 1 Mo"}}, "at_the_top": {"bonds_to_the_slab_Å": {"Mo1–Mo(s)": [2.71, 2.78, 2.94, 3.04], "Cl2–Mo(s)": [2.48], "Cl3–Mo(s)": [2.47], "N4–Mo(s)": [2.09], "H5–Mo(s)": [1.92], "O7–Mo(s)": [1.99]}, "own_bonds_Å": {"Mo1–Cl2": 2.53, "Mo1–Cl3": 2.48, "Mo1–N4": 1.95, "N4–H6": 1.02, "Mo1–O7": 1.85}, "bader_charge_e": -1.48, "bader_charges_e": {"Mo1": 1.37, "Cl2": -0.6, "Cl3": -0.56, "N4": -1.1, "H5": -0.01, "H6": 0.38, "O7": -0.95}, "work_function_eV": {"clean": 4.15, "with_it": 4.46}, "d_band_centre_of_the_bonded_atoms_when_clean_eV": -0.3, "largest_move_of_a_slab_atom_Å": 0.21, "wavenumbers_cm-1": "1350i 95 96 121 162 177 201 207 229 257 286 306 398 433 472 611 659 683 967 1281 3379", "structure_Å": "Mo1 0.00 0.00 1.75; Cl2 -1.67 1.83 2.27; Cl3 1.61 1.82 2.23; N4 -1.49 -1.26 1.85; H5 -1.84 -2.48 1.19; H6 -2.32 -1.16 2.43; O7 1.39 -1.21 1.82; Mo(s) 1.52 1.72 -0.24; Mo(s) -1.48 -1.24 -0.24; Mo(s) -1.43 1.69 -0.19; Mo(s) 1.52 -1.16 -0.16"}}, "run_times": ["a search for a fragment's poses with the learned potential PET-MAD (115 atoms): 1,462 s on 16 vCPUs (Intel Xeon).", "a search for a step's saddles with the learned potential PET-MAD (115 atoms): 649 s on 16 vCPUs (Intel Xeon).", "rev-vdW-DF2 search for a saddle and its ends in our DFT code, with the learned potential PET-MAD choosing the steps (115 atoms): 3,281 s on 16 vCPUs (Intel Xeon).", "rev-vdW-DF2 relaxation of a slab in our DFT code (108 atoms): 56 s on 16 vCPUs (AMD EPYC).", "rev-vdW-DF2 single point on a slab in our DFT code, with a search for lower electronic states, 3 runs (108 to 115 atoms): 35 to 564 s each on 16 vCPUs (AMD EPYC, Intel Xeon).", "r²SCAN+rVV10 single point on a slab in our DFT code, with a search for lower electronic states, 2 runs (108 to 115 atoms): 311 to 332 s each on 16 vCPUs (AMD EPYC, Intel Xeon).", "optB88-vdW single point on a slab in our DFT code, with a search for lower electronic states, 2 runs (108 to 115 atoms): 89 to 247 s each on 16 vCPUs (AMD EPYC, Intel Xeon).", "RPBE single point on a slab in our DFT code, with a search for lower electronic states, 2 runs (108 to 115 atoms): 80 to 180 s each on 16 vCPUs (AMD EPYC, Intel Xeon).", "searches for saddles and their ends with a learned potential, and not DFT (115 atoms): 7 s on one shared H100.", "rev-vdW-DF2 force constants of an adsorbate by finite differences in our DFT code, 2 runs (115 atoms): 1,214 to 1,587 s each on 16 vCPUs (Intel Xeon)."]}